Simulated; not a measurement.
{"formula": "Sc2WO6", "space_group": "P4_2/mnm", "property": "point defect", "of": {"defect": "W vacancy"}, "method": {"name": "HSE06 supercell at one k-point, with the atoms held where r²SCAN left them after a search in PBEsol, and corrected for its size", "program": "VASP 6.6.1, with our DFT code for the band gap and the permittivities, and pydefect 0.10.1 for the correction"}, "notes": ["Only the nearest neighbours are listed, so longer bonds may be left out.", "In such a compound of W, HSE06's gap may be too wide as well as too narrow, and the levels' depths err with it.", "The remaining notes are on the crystal's structure and ground state.", "The gap in r²SCAN is typically 20 to 30% too narrow, by our tests.", "With spin–orbit coupling a gap in r²SCAN is usually too narrow, so it needn't be nearer the real one than the gap without."], "caution": "Some of these results are doubtful; see the notes after them.", "values": {"host_band_gap_eV": 3.93, "stable_charges": null, "transition_levels": [{"charges": "+4/+3", "above_valence_band_eV": null, "below_conduction_band_eV": null}, {"charges": "+3/+1", "above_valence_band_eV": null, "below_conduction_band_eV": null}, {"charges": "+1/-2", "above_valence_band_eV": null, "below_conduction_band_eV": null}, {"charges": "-2/-4", "above_valence_band_eV": 1.9, "below_conduction_band_eV": 2.03}, {"charges": "-4/-6", "above_valence_band_eV": 2.9, "below_conduction_band_eV": 1.03}]}, "structure": {"cell": {"a": 4.755, "c": 9.333}, "sites": [["Sc", "4e", 0, 0, 0.3336], ["W", "2a", 0, 0, 0], ["O", "4f", 0.2875, 0.2875, 0], ["O", "8j", 0.3102, 0.3102, 0.347]], "relaxed_in": "r²SCAN", "starting_structure": "a calculated one from the Alexandria database"}, "ground_state": {"method": "r²SCAN", "program": "our DFT code", "energy_above_hull_meV_per_atom": 9, "magnetic_order": "none"}, "notes_on_the_results": {"notes": ["Charges from +4 to −6 were calculated, in a supercell of 72 atoms whose images lie 9.5 Å apart. There, at one mean-value k-point, away from Γ, VASP relaxed 92 defect structures with PBEsol, and then, with r²SCAN, the best at each charge that the defect held. A relaxation stops, often at its first step in the second functional, once it is predicted to gain under 4 meV more in the first or 8 meV in the second, and that gain is counted. One that runs out of steps may have up to 50 meV left. The size correction (after Kumagai and Oba) uses a static permittivity of 34.", "VASP then ran HSE06 on twelve of the defect's structures and on the perfect cell, with the atoms held. Those are the states that were stable in r²SCAN or might become so, and the hybrid hasn't tested any other charge. The valence-band top is the perfect cell's highest level, moved by r²SCAN's step from its k-point to the true top, and the gap of 3.9 eV is HSE06's by our DFT code. These values leave out spin–orbit coupling, which narrows the ground state's gap by 0.10 eV.", "The study in r²SCAN has these doubts. At a charge of +3, but for the move of the valence-band top to HSE06's, holes are bound hardly more deeply than in the perfect crystal, if at all, and may lie on the host. So that charge isn't counted. The closed shell at a charge of +2 came out unstable beside a stable open one, from whose structure it wasn't started. So a lower form or spin of it may have been missed, and its energy and levels aren't settled. The closed shell at a charge of 0 came out unstable beside a stable open one, from whose structure it wasn't started. So a lower form or spin of it may have been missed, and its energy and levels aren't settled. With the Fermi level at the conduction-band bottom, Sc on W's site and a distant vacancy of Sc together cost 5.6 eV less, so there this vacancy may turn into such a pair. Whether a charge more positive than +2 is stable isn't known, since that turns on an energy that this method can't give. The hybrid ran only on its structures, so a level beside a charge of +3, +2 and 0 isn't settled here either.", "As the Fermi level rises through the gap, the defect's charge seems to go from +4 to +3, then +1, then −2, then −4, then −6. (+4/+3) isn't settled, and came out 0.14 eV above the valence-band top and 3.79 eV below the conduction-band bottom. (+3/+1) isn't settled, and came out 1.12 eV above the valence-band top and 2.81 eV below the conduction-band bottom. It takes more than one electron at once (negative U), and there the charge +2 lies 0.67 eV higher. (+1/−2) isn't settled, and came out 1.57 eV above the valence-band top and 2.36 eV below the conduction-band bottom. It takes more than one electron at once (negative U), and there the charge 0 lies 0.04 eV higher and −1 lies 0.11 eV higher. (−2/−4) lies 1.90 eV above the valence-band top and 2.03 eV below the conduction-band bottom. It takes more than one electron at once (negative U), and there the charge −3 lies 0.19 eV higher. (−4/−6) lies 2.90 eV above the valence-band top and 1.03 eV below the conduction-band bottom. It takes more than one electron at once (negative U), and there the charge −5 lies 0.90 eV higher.", "Counting from the valence-band top, the study from r²SCAN's energies, in the same gap, has (+4/+3) at 0.48 eV; (+3/+1) at 1.06 eV; (+1/−1) at 1.45 eV; (−1/−2) at 1.49 eV; (−2/−4) at 1.72 eV; (−4/−6) at 2.66 eV. Not all of that study's levels are settled.", "At a charge of −6, its 6 nearest O (at first 1.92 Å away) move about 0.25 Å outwards. At a charge of −4, one Sc atom nearby moves 1.4 Å towards the site, and then has 6 O at 2.02 to 2.38 Å, and two O have formed a bond of 1.45 Å. At a charge of −2, one O atom nearby moves 2.6 Å, into the empty site, and then has 1 O at 1.48 Å, while one other O atom moves 1.5 Å towards the site, and 3 atoms have between them formed 2 O–O bonds of 1.45 to 1.48 Å. At a charge of +1, with one unpaired electron and 77% of the atoms' spin on two O, one O atom nearby moves 1.8 Å, into the empty site, and then has 2 O at 1.34 to 1.37 Å, and 5 atoms have between them formed 3 O–O bonds of 1.34 to 1.46 Å. At a charge of +3, with one unpaired electron and 76% of the atoms' spin on four O, one O atom nearby moves 1.5 Å, and then has 2 O at 1.36 to 1.43 Å, while one other O atom moves 1.5 Å, and 6 atoms have between them formed 4 O–O bonds of 1.36 to 1.43 Å.", "At a charge of −1, HSE06 leaves a force of 1.9 eV/Å, net of any in the perfect cell, on an atom of a localised state that misses being stable by 0.11 eV, so that state might gain up to some tenths of an eV by relaxing.", "At a charge of −4 or above, the vacancy's holes can bond the anions around it in many ways. So further starting structures brought those anions together, or moved one towards the empty site. The most promising new structures, if any, were also relaxed in r²SCAN, and count where it finds them clearly lower. A still lower one isn't ruled out. That near the valence-band top, and at so high a charge, (+4/+3) may not lie in the gap at all, given the error of the correction for the cell's size. At a charge of −6 the correction for the cell's size is 4.2 eV. It takes the charge as a point, and hasn't been tested here at so high a charge, so what rests on that state is less sure than usual.", "The remaining notes are on the crystal's structure and ground state.", "The crystal lies 9 meV per atom above another structure of this formula, one built by analogy with a form of Sc₂TeO₆, in space group P321."], "on_the_method": {"known_error": "This sort of defect wasn't checked systematically, but donors' levels deeper than 0.1 eV were 0.3 eV from measured ones on average, and anion vacancies' 0.5 eV."}}, "run_times": {"this_property": ["Our DFT code, r²SCAN single point (18 atoms, 75 k-points): 6 s on 4 vCPUs (AMD EPYC).", "Our DFT code, HSE06 single point with band energies (18 atoms, 75 k-points, bands at 3 k-points): 92 s on 16 vCPUs (AMD EPYC).", "Our DFT code, r²SCAN single point with band energies (18 atoms, 108 k-points, bands at 4 k-points): 9 s on 4 vCPUs (AMD EPYC).", "Our DFT code, r²SCAN DFPT Γ-point phonons, permittivity and Born charges with their ground state (18 atoms, 64 k-points, further k-points of its own for the field's response): 36 s on 16 vCPUs (AMD EPYC).", "pydefect, finite-size charge corrections, 111 runs: 2 to 5 s each on 4 vCPUs, summing to 4.9 min.", "Its runs, timed or not, include those on the perfect crystal, and the semilocal search for the defect's structures."]}}